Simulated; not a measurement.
{"series": "Knocking atoms off a rearranged form of amorphous InGaZnO₄ with OH, then modified (added HF: 4 in the cell, or 3.4 per nm²), along the normal", "what_changes": "the kicked atoms", "about": "These values are gathered from the members' own records, and the series may have further members that aren't given here. A pair of members is compared in the methods that have both. The methods disagree on it if two put it in opposite orders, each by more than any stated margin, and it's otherwise too close to tell if one is within that margin. Signs are counted likewise. A percentage is null where the mean size is within the margin. Agreement between methods doesn't show that they're right.", "quantities": [{"quantity": "the least kick that takes it off, in eV", "methods_and_checks": ["Molecular dynamics in r²SCAN in VASP, on few k-points, with each threshold found to within 3%. Where surfaces are compared, each has one site, chosen for its few bonds to the host, and beside a foreign atom if any is. It needn't be the easiest site. A group's atoms all get the same velocity, and the threshold for a recoil of just one of them could be quite different. A sample was searched again in other functionals. Three thresholds in r²SCAN were checked against electron-beam damage. A threshold's largest part is the energy to free an atom, which was checked by 24 elements' cohesive energies, without zero-point or spin–orbit terms. In r²SCAN those are a mean of 0.36 eV (6%) off, and the differences between elements 0.51 eV (25%), of which 94% have the right sign. The three thresholds meet the marks that were set beforehand, and those differences miss theirs, of 20%. Neither check has a surface of this sort, so it's unchecked."], "members": [{"member": "Zn from atom 78, with 4 bonds to F and O", "note": "ZnF(OH) leaves. Its own record lists doubts.", "r²SCAN": 9.97}, {"member": "ZnF from atom 78, with 4 bonds to O and Zn", "note": "ZnF(OH) leaves. Its own record lists doubts.", "r²SCAN": 8.47}]}, {"quantity": "the frozen removal energy, in eV", "methods_and_checks": ["In VASP, on few k-points. The energy to take the kicked atoms far away with every atom frozen, theirs and the slab's, as single points on the r²SCAN structure. The slab and the free atoms are each neutral, and each the lowest that a few starting spins led to. The other methods start from r²SCAN's electronic states, and only rVV10 has long-range dispersion. Nothing relaxes, so it's more than a desorption energy. It can't be measured."], "members": [{"member": "Zn from atom 78, with 4 bonds to F and O", "note": "Its own record lists doubts.", "r²SCAN": 8.81, "r²SCAN+rVV10": 9.02, "PBEsol": 8.43, "RPBE": 6.85, "HSE06": 8.88}, {"member": "ZnF from atom 78, with 4 bonds to O and Zn", "note": "Its own record lists doubts.", "r²SCAN": 7.8, "r²SCAN+rVV10": 8.08, "PBEsol": 7.52, "RPBE": 5.82, "HSE06": 7.8}], "agreement": {"margin": 0.1, "all methods": {"on_each_member's_sign": {"agree": 2, "disagree": 0}, "on_each_pair's_order": {"agree": 1, "disagree": 0}}, "r²SCAN+rVV10 against r²SCAN": {"on_each_member's_sign": {"agree": 2, "disagree": 0}, "on_each_pair's_order": {"agree": 1, "disagree": 0}, "mean_difference": 0.245, "mean_absolute_difference_as_percent_of_the_mean_size": 3.0, "mean_absolute_difference_in_changes_between_members_as_percent_of_their_mean_size": 6.9}, "PBEsol against r²SCAN": {"on_each_member's_sign": {"agree": 2, "disagree": 0}, "on_each_pair's_order": {"agree": 1, "disagree": 0}, "mean_difference": -0.33, "mean_absolute_difference_as_percent_of_the_mean_size": 4.0, "mean_absolute_difference_in_changes_between_members_as_percent_of_their_mean_size": 9.9}, "RPBE against r²SCAN": {"on_each_member's_sign": {"agree": 2, "disagree": 0}, "on_each_pair's_order": {"agree": 1, "disagree": 0}, "mean_difference": -1.97, "mean_absolute_difference_as_percent_of_the_mean_size": 23.7, "mean_absolute_difference_in_changes_between_members_as_percent_of_their_mean_size": 2.0}, "HSE06 against r²SCAN": {"on_each_member's_sign": {"agree": 2, "disagree": 0}, "on_each_pair's_order": {"agree": 1, "disagree": 0}, "mean_difference": 0.035, "mean_absolute_difference_as_percent_of_the_mean_size": 0.4, "mean_absolute_difference_in_changes_between_members_as_percent_of_their_mean_size": 6.9}}}]}